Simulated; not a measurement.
{"formula": "V2AuC", "space_group": "R-3m", "property": "orbital make-up of the electronic states", "method": {"name": "r²SCAN, with Löwdin's projections of the states", "program": "our DFT code", "known_error": "In our tests on 61 crystals, our DFT code and VASP agreed within 0.05 eV on a centre and 1 point on a share nine times in ten, but another choice of orbitals often changes a share by 10 to 60% of itself, and typically moves a centre by 0.1 eV, or by 0.3 for an early metal's d and 0.7 for a metal's p."}, "notes": ["Our DFT code projects the states on free atoms' orbitals, made orthogonal by Löwdin's method, and our own script averages over energy, so counts and shares are approximate.", "A shell's centre is the mean energy of the middle 80% of its filled states, over all its element's atoms, and its marks are the means around their 10% and 90% points. Its count includes its share of the bonds, so a formally empty shell has one too.", "Energies are from the Fermi level, and states are counted down to −12 eV, or −17 for V 3d and C 2p. A shell may have gaps between its marks, so its centre is a mean and needn't be a level. Weight in a distant band can pull a mark far out, and the centre too.", "Densities of states are of both spins, and are converged to about 5%, except beside narrow peaks and in dips. Those at the Fermi level are averaged over about 0.1 eV, so beside a steep edge they take in its tail.", "The rest of the states lies in shells that aren't named, such as most elements' outer s, or in no orbital, as between the atoms. Most metals' empty p shells aren't projected on, so their neighbours' counts and shares take in part of that weight.", "These states are calculated without spin–orbit coupling, which would split Au 5d."], "structure": {"cell": {"a": 2.943, "c": 19.858}, "sites": [["V", "6c", 0, 0, 0.2201], ["Au", "3a", 0, 0, 0], ["C", "3b", 0, 0, 0.5]], "relaxed_in": "r²SCAN", "starting_structure": "a calculated one from the Alexandria database"}, "values": {"filled_shells": {"V 3d": {"electrons_per_atom": 3.9, "centre_eV": -2.56, "lower_mark_eV": -6.5, "upper_mark_eV": -0.4}, "Au 5d": {"electrons_per_atom": 9.6, "centre_eV": -4.85, "lower_mark_eV": -6.3, "upper_mark_eV": -2.9}, "C 2p": {"electrons_per_atom": 3.3, "centre_eV": -4.63, "lower_mark_eV": -6.3, "upper_mark_eV": -3.5}}, "states_at_the_fermi_level_per_eV_per_atom": 0.55, "mean_states_per_eV_per_atom_in_ranges_from_the_fermi_level": {"−1.5 to 0 eV": 0.72, "−0.3 to 0 eV": 0.66, "0 to 0.3 eV": 0.67, "0 to 1.5 eV": 0.82}, "shares_at_the_fermi_level_percent": {"V 3d": 85, "Au 5d": 5, "C 2p": 2, "the rest": 7}, "states_at_the_fermi_level_per_eV_per_atom_of_its_element": {"V 3d": 0.93, "Au 5d": 0.12, "C 2p": 0.045}}, "ground_state": {"method": "r²SCAN", "program": "our DFT code", "energy_above_hull_meV_per_atom": 17, "magnetic_order": "none"}, "notes_on_the_results": {"notes": ["Within 1.5 eV of the Fermi level the density of states, per eV and atom and averaged over about 0.1 eV, is highest (1.43) at the upper end of that range. Within 1.5 eV of the Fermi level it is lowest (0.54) at −0.05 eV."]}, "run_times": {"this_property": ["Our DFT code, r²SCAN single point with density of states (4 atoms, 14×14×14 k-mesh, 26×26×26 k-mesh for the density of states): 14 s on 16 vCPUs (AMD EPYC)."]}}